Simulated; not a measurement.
{"formula": "ZnO", "space_group": "R3m", "property": "phonon spectrum", "method": {"name": "harmonic phonons by finite displacements in r²SCAN", "program": "The DFT code for the forces and phonopy 4.13 for the interpolation, with our own scripts for the force constants and sums", "known_error": "In our tests of r²SCAN on insulators without moments, the highest optical frequency at Γ, without any longitudinal shift, was typically 1.3% from the measured one (91 crystals) and the entropy at 298 K 1.2% (62), with nine in ten within about 6 and 4%, but one soft polar mode was 30% too low."}, "notes": ["The force constants are from frozen waves at 8 distinct wavevectors, on a superlattice that is at least 12 Å across.", "The LO–TO splitting is from Born charges and ε∞ found by perturbation theory with r²SCAN.", "The optical frequencies at Γ are without the shift of the longitudinal modes.", "The sums over the modes are given whether or not the crystal survives to each temperature, and leave out anharmonicity and thermal expansion.", "An instability between the calculated wavevectors could be missed, as could a weak one to a uniform strain.", "The Debye temperature is that of a Debye spectrum with the same mean frequency, and can lie far from the usual one, which rests on the sound waves.", "The dispersion's lines are in the reciprocal axes of the conventional cell, and run from Γ up to the wave that doubles the primitive cell. A point with * is interpolated, which is least sure for the lowest branches, and can make a real mode imaginary. At ζ = 0 the longitudinal modes have their shift for that direction.", "Wavevectors q are in the reciprocal axes of the conventional cell.", "The remaining notes are on the crystal's structure and ground state.", "The gap of an oxide of Zn, Cd, In or tetravalent Sn in r²SCAN is often half the real one."], "values": {"has_imaginary_modes": false, "highest_frequency_cm-1": 563, "optical_frequencies_at_gamma_cm-1": [67, 67, 67, 67, 89, 89, 187, 187, 262, 384, 394, 394, 412, 412, 412, 412, 429, 429, 549, 557, 557], "highest_longitudinal_frequency_at_gamma_cm-1": 563, "frequencies_at_zone_boundary_cm-1": {"q = (0, 0, 3/2)": [38, 38, 39, 39, 82, 82, 85, 85, 102, 102, 242, 243, 398, 398, 401, 401, 424, 424, 426, 426, 550, 552, 558, 563], "q = (0, 1/2, 1)": [86, 105, 114, 114, 126, 130, 130, 148, 250, 255, 256, 263, 431, 433, 454, 455, 465, 467, 475, 485, 540, 545, 546, 550], "q = (1/2, 0, 1/2)": [96, 96, 96, 114, 126, 127, 141, 160, 239, 250, 265, 267, 436, 438, 439, 451, 469, 470, 472, 491, 538, 543, 547, 551]}, "dispersion_cm-1": {"(ζ, 0, 0)": {"ζ = 0": [0, 0, 0, 67, 67, 67, 67, 89, 89, 187, 187, 262, 384, 394, 412, 412, 412, 412, 429, 429, 549, 557, 557, 563], "ζ = 3/8*": [86, 98, 99, 117, 119, 124, 125, 169, 220, 244, 249, 253, 427, 428, 440, 456, 458, 460, 467, 505, 526, 550, 550, 555], "ζ = 3/4": [75, 79, 81, 94, 109, 112, 136, 160, 171, 199, 231, 240, 417, 419, 421, 429, 447, 450, 467, 490, 534, 545, 557, 561], "ζ = 9/8*": [38, 47, 68, 74, 85, 97, 109, 115, 117, 143, 224, 247, 400, 402, 413, 415, 425, 436, 444, 449, 545, 549, 558, 561], "ζ = 3/2": [86, 105, 114, 114, 126, 130, 130, 148, 250, 255, 256, 263, 431, 433, 454, 455, 465, 467, 475, 485, 540, 545, 546, 550]}, "(ζ, ζ, 0)": {"ζ = 0": [0, 0, 0, 67, 67, 67, 67, 89, 89, 187, 187, 262, 384, 394, 412, 412, 412, 412, 429, 429, 549, 557, 557, 563], "ζ = 1/6*": [74, 100, 110, 112, 118, 124, 133, 163, 180, 221, 222, 242, 411, 432, 442, 447, 448, 457, 466, 498, 525, 549, 549, 556], "ζ = 1/4": [104, 108, 110, 135, 143, 150, 159, 164, 224, 243, 248, 248, 435, 447, 449, 468, 475, 485, 492, 503, 518, 541, 541, 543], "ζ = 1/3*": [106, 109, 127, 133, 149, 164, 164, 175, 239, 239, 250, 251, 446, 448, 458, 462, 486, 504, 506, 518, 525, 527, 530, 532], "ζ = 1/2": [86, 105, 114, 114, 126, 130, 130, 148, 250, 255, 256, 263, 431, 433, 454, 455, 465, 467, 475, 485, 540, 545, 546, 550]}, "(0, 0, ζ)": {"ζ = 0": [0, 0, 0, 67, 67, 67, 67, 89, 89, 187, 187, 262, 394, 394, 412, 412, 412, 412, 429, 429, 549, 554, 557, 561], "ζ = 3/8*": [10, 10, 26, 61, 61, 72, 72, 89, 89, 168, 204, 260, 394, 394, 409, 409, 416, 416, 429, 429, 549, 554, 557, 561], "ζ = 3/4*": [20, 20, 52, 54, 54, 77, 77, 88, 88, 147, 219, 257, 395, 395, 406, 406, 419, 419, 428, 428, 549, 553, 558, 562], "ζ = 9/8*": [29, 29, 47, 47, 77, 80, 80, 86, 86, 125, 232, 251, 397, 397, 403, 403, 422, 422, 427, 427, 550, 552, 558, 562], "ζ = 3/2": [38, 38, 39, 39, 82, 82, 85, 85, 102, 102, 242, 243, 398, 398, 401, 401, 424, 424, 426, 426, 550, 552, 558, 563]}}, "density_of_states": {"bin_width_cm-1": 40, "percent_of_modes": [0, 3, 15, 14, 4, 6, 9, 0, 0, 1, 11, 16, 6, 16, 1]}, "mean_frequency_cm-1": 318, "mean_frequency_by_element_cm-1": {"Zn": 185, "O": 452}, "debye_temperature_of_the_mean_frequency_K": 611, "widest_gap_cm-1": 117, "branch_groups": [{"branches": 12, "range_cm-1": [0, 267], "kinetic_energy_percent": {"Zn": 91}}, {"branches": 12, "range_cm-1": [384, 563], "kinetic_energy_percent": {"O": 91}}], "zero_point_energy_meV_per_atom": 59.2, "vibrational_free_energy_meV_per_atom": {"50 K": 59, "100 K": 57, "200 K": 46, "298 K": 27, "600 K": -68, "1000 K": -251}, "vibrational_entropy_J_per_K_mol_atoms": {"50 K": 1.8, "100 K": 6.2, "200 K": 14.8, "298 K": 22.1, "600 K": 37.4, "1000 K": 49.7}, "isochoric_heat_capacity_J_per_K_mol_atoms": {"50 K": 4.0, "100 K": 9.0, "200 K": 16.1, "298 K": 19.9, "600 K": 23.5, "1000 K": 24.4}, "isochoric_specific_heat_at_298_K_J_per_g_K": 0.489, "mean_on_site_force_constant_N_per_m": {"Zn": 176, "O": 205}, "rms_displacement_along_one_axis_at_298_K_Å": {"Zn": 0.089, "O": 0.086}, "rms_displacement_along_one_axis_at_0_K_Å": {"Zn": 0.043, "O": 0.054}, "rms_displacement_by_axis_at_298_K_Å": {"Zn": {"c": 0.09, "perpendicular to c": 0.088}, "O": {"c": 0.087, "perpendicular to c": 0.085}}}, "measured": ["Measured on ZnO (wurtzite, P63mc): Debye temperature 416 K (calorimetric, low-temperature limit).", "Measured on ZnO (P63mc): Debye temperature 414 K (calorimetric, T→0 limit from published cryogenic heat capacities).", "Measured on ZnO (zincite, P63mc): Debye temperature 410 K (polycrystal, 298 K, from elastic constants, 99% dense).", "Measured on ZnO (zincite, P63mc): heat capacity 40.25 J/(mol K) (298 K).", "Measured on ZnO (zincite, P63mc): heat capacity 40.25 J/(mol K), or 20.12 J/(K·mol of atoms) (298 K).", "Measured on ZnO (wurtzite, P63mc): heat capacity 40.2 J/(mol K) (298 K).", "Measured on ZnO (P63mc): highest zone-centre phonon 551.7 cm⁻¹ (single crystal, 10 K, inelastic neutron scattering).", "Measured on ZnO (P63mc): standard entropy 43.93 J/(mol K), or 21.96 J/(K·mol of atoms) (298.15 K).", "Measured on ZnO (P63mc): standard entropy 10.4 cal/(mol K) (298 K, heat capacity integration).", "Measured on ZnO (wurtzite, P63mc): zone-centre LO phonon 583 cm⁻¹ (E1, bulk, Raman).", "Measured on ZnO (wurtzite, P63mc): zone-centre LO phonon 580 cm⁻¹ (A1, bulk).", "Measured on ZnO (wurtzite, P63mc): zone-centre LO phonon 590 cm⁻¹."], "structure": {"cell": {"a": 3.226, "c": 31.421}, "sites": [["Zn", "3a", 0, 0, 0], ["Zn", "3a", 0, 0, 0.1666], ["Zn", "3a", 0, 0, 0.4167], ["Zn", "3a", 0, 0, 0.5832], ["O", "3a", 0, 0, 0.0629], ["O", "3a", 0, 0, 0.2294], ["O", "3a", 0, 0, 0.4795], ["O", "3a", 0, 0, 0.6461]], "relaxed_in": "r²SCAN", "starting_structure": "a calculated one from the Open Quantum Materials Database"}, "ground_state": {"method": "r²SCAN", "program": "dft", "energy_above_hull_meV_per_atom": 0, "magnetic_order": "none"}, "notes_on_the_results": {"notes": ["The zone's boundary is listed only where a wave doubles the cell. The softest mode there has 81% of its kinetic energy on Zn and 19% on O, and moves the atoms mostly perpendicular to c."]}, "run_times": {"this_property": ["r²SCAN single point (8 atoms, 512 k-points): 16 s on 4 vCPUs (AMD EPYC).", "r²SCAN single point, 112 runs: from 8 s (8 atoms, 512 k-points) to 44 s (32 atoms, 128 k-points) on 16 vCPUs (AMD EPYC), summing to 48 min.", "r²SCAN DFPT permittivity and Born charges with their ground state (8 atoms, 256 k-points, 1,024-point k-mesh for the density and further k-points of its own for the field's response): 60 s on 16 vCPUs (AMD EPYC).", "phonopy, phonon spectrum and thermal properties from given force constants (8 atoms): 3 s on 4 vCPUs (AMD EPYC).", "phonopy, phonon density of states from given force constants (8 atoms): 2 s on 4 vCPUs (AMD EPYC).", "phonopy, phonon dispersion from given force constants (8 atoms): 2 s on 4 vCPUs (AMD EPYC).", "Together these used 13 vCPU-hours."]}}